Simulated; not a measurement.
{"formula": "Ba3Fe2HfO9", "space_group": "P-3m1", "property": "band gap", "method": {"name": "HSE06, without phonons or spin–orbit coupling", "program": "dft", "known_error": "In our tests HSE06 and r²SCAN disagreed on which magnets are half-metals, as on Co₂MnSi and Co₂FeSi, and we have no test of one spin's gap against measurement."}, "notes": ["HSE06 exaggerates a metal's splitting of the spins, and can make a half-metal of one that really has no such gap, or no moments.", "The calculation keeps the crystal's symmetry, so it could miss a gap that needs orbitals or charges to order, or atoms to pair.", "The remaining notes are on the crystal's structure and ground state.", "r²SCAN+U can choose the wrong magnetic order, or give one to a crystal that really has none."], "caution": "The crystal's structure or ground state is in some doubt; see the notes after the results.", "values": {"band_gap_eV": 0.0, "gap_of_one_spin_eV": 2.59, "sizes_of_the_largest_moments_within_atomic_spheres_μB": {"Fe": 3.61, "O": 0.1}}, "structure": {"cell": {"a": 5.7, "c": 6.978}, "sites": [["Ba", "1a", 0, 0, 0], ["Ba", "2d", "1/3", "2/3", 0.3255], ["Fe", "2d", "1/3", "2/3", 0.8343], ["Hf", "1b", 0, 0, 0.5], ["O", "3e", 0.5, 0, 0], ["O", "6i", 0.1711, 0.8289, 0.673]], "relaxed_in": "r²SCAN+U (U = 2.5 eV on Fe)", "starting_structure": "a calculated one from the Alexandria database"}, "ground_state": {"method": "r²SCAN+U", "program": "dft", "energy_above_hull_meV_per_atom": 46, "band_gap_eV": 0.0, "band_gap_with_spin_orbit_eV": 0.0, "magnetic_order": "ferromagnetic"}, "notes_on_the_results": {"notes": ["The valence and conduction bands overlap, by at least 0.46 eV.", "It is a half-metal in HSE06: the minority spin has a gap of 2.59 eV, with the Fermi level about 0.5 eV above the gap's lower edge.", "In r²SCAN+U it is a half-metal too.", "The remaining notes are on the crystal's structure and ground state.", "The Fe ions lie on a symmetry axis and, by a rough count from the net moment, may have their d level partly filled, and no run started from a Jahn–Teller distortion that alternates from ion to ion. So r²SCAN+U could have missed a gap that needs such a distortion, or an order of the orbitals or charges.", "The crystal comes out as a metal with its U, which suits insulators: a U favours moments, and an order of charges or orbitals that would open a gap can be missed."]}, "run_times": {"this_property": ["HSE06 single point with band energies, 2 runs (15 atoms, 100 k-points, bands at 10 k-points, spin-polarised): 83 s to 1.8 min each on 16 vCPUs (AMD EPYC).", "PBEsol+U single point, 6 runs (15 atoms, 18 k-points, spin-polarised): 7 to 15 s each on 4 vCPUs (AMD EPYC), summing to 68 s.", "PBEsol+U search for the lowest filling of the orbitals (15 atoms, 18 k-points, spin-polarised, light settings): 7 s on 4 vCPUs (AMD EPYC).", "Together these used 56 vCPU-minutes."]}}